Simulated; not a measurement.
{"fragment": "CH3C(CH2)N", "formula": "C3H5N", "face": "NiSi(111)", "about": "Part of a network of reactions for the thermal atomic layer deposition of NiSi on itself. The slab was cut from the crystal at rev-vdW-DF2's lattice (a = 5.156, b = 3.364, c = 5.600 Å), and is 8.2 Å thick, with its lowest 57% of atoms held and Ni and Si outermost. In rev-vdW-DF2 it had the lowest surface energy, by only 1 to 3%, of 39 endings of 9 low-index faces that aren't polar, each in its smallest cell, at chemical potentials midway between those of the film's equilibria with its two neighbouring solids. In rev-vdW-DF2's tests of this slab with Cl, CO and an adatom, a finer k-mesh than the energies' moved an energy of adsorption by up to 0.01 eV (0.8%), a wider cell (where the site was the same) by 0.009 eV (0.7%), and more held layers by 0.03 eV (2.3%), where the percentages are of those energies' mean size.", "method": "Plane-wave PAW DFT. rev-vdW-DF2 made the structures and vibrations, from starts that learned potentials proposed, and r²SCAN+rVV10, optB88-vdW and RPBE are single points on those structures. optB88-vdW is close kin to rev-vdW-DF2, so their agreement shows little, and RPBE has no dispersion, so it binds large fragments too weakly. A star marks what is adsorbed. Each fragment is alone in its cell on a clean face, where a film that grows is crowded and rough. Energies are electronic, with no zero-point energy unless they say so. The slab is Ni42Si48, with its lowest 51 atoms held, in a cell of 1.16 nm² by 25 Å, with a dipole correction. Its k-mesh is 2×2 shifted for structures and 3×3 shifted for energies, which are extrapolated from a Gaussian smearing of 0.2 eV. Each energy had a search for lower electronic states. rev-vdW-DF2's also tested for a magnet, and the other methods have spin only where it found one. Free molecules and solids were relaxed in rev-vdW-DF2 too, in cells and meshes of their own, and each method has one cutoff for them and the slab. Atoms count as bonded within 1.22 times the sum of their covalent radii plus 0.1 Å, and hollows of different stacking aren't told apart. Wavenumbers are with the slab held still, so by the reduced mass the stretch of a bond to one of its atoms is too low, by up to about half where that atom is much the lighter.", "search": "The learned potential PET-MAD relaxed 112 starts, which were made by docking it at random sites. It then tried 64 changes to the lowest. Another learned potential relaxed 144 more starts. DFT relaxed 3 of the proposed structures.", "known_errors": ["Against 9 binding energies of H, O and small molecules on Ru, Rh and Ir, derived from measurements, the mean absolute error was 0.33 eV (29% of the mean size) in rev-vdW-DF2, 0.49 (43%) in r²SCAN+rVV10, 0.33 (29%) in optB88-vdW and 0.29 (25%) in RPBE. In rev-vdW-DF2, all of them were too strong. RPBE's error is mostly that of NH₃ and two alkanes, which it binds too weakly or not at all. In rev-vdW-DF2, 7 differences between them of over 0.2 eV (0.61 on average) were 25% off, and 100% had the right sign. So rev-vdW-DF2 missed our pass mark (0.2 eV and 25%, with differences under 50% off and 85% right in sign). Trends between faces are barely tested. No measured case had a halogen, a precursor or a large ligand, or was on Mo or a compound.", "A random 75 early fragments were searched again, about three times as hard and from another seed. In rev-vdW-DF2 that found a state over 0.1 eV lower (3% of a mean formation energy) in 6 of them, by at most 0.8 eV. The larger ones among them had had about 50 to 65 starts on PET-MAD, where later ones have 112."], "first_starts_that_became_something_else_on_PET-MAD": {"cyclo[C(CH3)CH2N]*": 5}, "formation_energy_eV": {"reaction": "3 CH4(g) + NH3(g) → CH3C(CH2)N* + 5 H2(g)", "rev-vdW-DF2": 1.74, "r²SCAN+rVV10": 1.93, "optB88-vdW": 1.66, "RPBE": 3.13, "range": "1.47 eV, 70% of their mean size (0.27 eV without RPBE)", "signs": "agree"}, "in_rev-vdW-DF2": {"bonded": "C to 1 Si; N to 1 Ni and 1 Si", "bonds_to_the_slab_Å": {"C1–Si(s)": [1.97], "N9–Si(s)": [1.78], "N9–Ni(s)": [1.97]}, "own_bonds_Å": {"C1–H2": 1.1, "C1–H3": 1.1, "C1–C4": 1.49, "C4–C5": 1.5, "C5–H6": 1.1, "C5–H7": 1.1, "C5–H8": 1.1, "C4–N9": 1.3}, "bader_charge_e": -1.35, "bader_charges_e": {"C1": -0.59, "H2": 0.03, "H3": 0.04, "C4": 0.63, "C5": 0.0, "H6": 0.03, "H7": 0.03, "H8": 0.03, "N9": -1.56}, "work_function_eV": {"clean": 4.92, "with_it": 4.3}, "d_band_centre_of_the_bonded_atoms_when_clean_eV": -2.02, "largest_move_of_a_slab_atom_Å": 0.25, "poses_and_their_eV_above_it_on_the_structures_mesh": [["C to 1 Si; N to 1 Ni and 1 Si", 0.0], ["C to 1 Si; N to 2 Si", 0.15], ["C to 1 Si; N to 2 Si", 0.43]], "structure_Å": "C1 0.00 0.00 1.79; H2 0.65 0.45 2.56; H3 -0.11 -1.08 2.00; C4 -1.33 0.67 1.70; C5 -1.53 1.90 2.53; H6 -0.78 2.67 2.26; H7 -2.54 2.32 2.39; H8 -1.37 1.67 3.59; N9 -2.25 0.24 0.89; Si(s) 0.86 0.03 0.02; Si(s) -2.25 -1.14 -0.23; Ni(s) -3.74 1.01 -0.15"}, "run_times": ["a search for a fragment's poses with the learned potential PET-MAD (99 atoms): 627 s on 16 vCPUs (AMD EPYC).", "relaxations with a learned potential, and not DFT (99 atoms): 39 s on one shared H100.", "rev-vdW-DF2 relaxation of a slab, 4 runs (90 to 99 atoms): 40 to 139 s each on 16 vCPUs (AMD EPYC).", "rev-vdW-DF2 single point on a slab, with a search for lower electronic states, 3 runs (90 to 99 atoms): 27 to 388 s each on 16 vCPUs (AMD EPYC).", "r²SCAN+rVV10 single point on a slab, with a search for lower electronic states, 2 runs (90 to 99 atoms): 126 to 218 s each on 16 vCPUs (AMD EPYC).", "optB88-vdW single point on a slab, with a search for lower electronic states, 2 runs (90 to 99 atoms): 44 to 80 s each on 16 vCPUs (AMD EPYC).", "RPBE single point on a slab, with a search for lower electronic states, 2 runs (90 to 99 atoms): 29 to 56 s each on 16 vCPUs (AMD EPYC).", "rev-vdW-DF2 force constants of an adsorbate by finite differences in the DFT code, 2 runs (99 atoms): 336 to 472 s each on 16 vCPUs (AMD EPYC)."]}